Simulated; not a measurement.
{"formula": "P2Te2O9", "space_group": "Cc", "property": "point defect", "of": {"defect": "interstitial O"}, "method": {"name": "r²SCAN supercell at one k-point, searched from several starting structures in PBEsol, relaxed in VASP, given its energies by single points in our DFT code, corrected for its size, and set against HSE06's band edges", "program": "VASP 6.6.1 for the supercells' structures, with our DFT code for their energies, our DFT code for the band edges and the permittivity, and pydefect 0.10.1 for the correction", "known_error": "This sort of defect wasn't checked systematically, but donors' levels deeper than 0.1 eV were 0.4 eV from measured ones on average, and anion vacancies' 0.6 eV; formation energies were 0.5 eV off for Schottky and Frenkel pairs, nearly all in halides, and a like calculation of neutral oxygen vacancies was 0.8 eV off. All those tests but the oxygen vacancies' had VASP's energies for the supercells, and not our DFT code's. The cells weren't relaxed again in our DFT code, which would usually change the energies only slightly."}, "notes": ["Charges from +2 to −2 were calculated, in a supercell of 78 atoms whose images lie 10.6 Å apart. There, at one mean-value k-point, away from Γ, VASP relaxed 16 defect structures with PBEsol, and then, with r²SCAN, the best at each charge that the defect held. A relaxation stops, often at its first step in the second functional, once it is predicted to gain under 4 meV more in the first or 8 meV in the second, and that gain is counted. One that runs out of steps may have up to 50 meV left. The size correction (after Kumagai and Oba) uses a static permittivity of 12.9 to 19.0 by axis.", "The remaining notes are on the crystal's structure and ground state.", "The gap in r²SCAN is typically 20 to 30% too narrow, by our tests.", "With spin–orbit coupling a gap in r²SCAN is usually too narrow, so it needn't be nearer the real one than the gap without."], "caution": "Some of these results are doubtful; see the notes after them.", "values": {"host_band_gap_eV": 5.07, "stable_charges": [1, 0, -2], "transition_levels": [{"charges": "+1/0", "above_valence_band_eV": 0.81, "below_conduction_band_eV": 4.26}, {"charges": "0/-2", "above_valence_band_eV": 2.77, "below_conduction_band_eV": 2.3}], "formation_energy_with_fermi_level_at_valence_band_top_eV": {"+2": 1.46, "+1": 1.41, "0": 2.22, "-2": 7.76}, "formation_energy_with_fermi_level_in_mid_gap_eV": 2.22, "growth_for_these_energies": {"favours_the_defect": "most", "chemical_potentials_from_elements_at_0_K_eV": {"O": -1.1}, "in_equilibrium_with": ["O₂ gas at 1000 K and 1 bar"]}, "opposite_growth": {"chemical_potentials_from_elements_at_0_K_eV": {"O": -1.87}, "in_equilibrium_with": ["elemental Te", "solid P₂TeO₇ from our own calculations"], "adds_to_formation_energy_eV": 0.77}, "unpaired_electrons": {"+1": 1, "0": 0, "-2": 0}}, "structure": {"cell": {"a": 5.373, "b": 13.675, "c": 9.606, "beta": 103.4}, "sites": [["P", "4a", 0, 0.0971, 0], ["P", "4a", 0.0588, 0.1832, 0.5913], ["Te", "4a", 0.0252, 0.4697, 0.0574], ["Te", "4a", 0.256, 0.2104, 0.2947], ["O", "4a", 0.0051, 0.2039, 0.9519], ["O", "4a", 0.0103, 0.1909, 0.4268], ["O", "4a", 0.0411, 0.2831, 0.6618], ["O", "4a", 0.0736, 0.0934, 0.1651], ["O", "4a", 0.1932, 0.0352, 0.9415], ["O", "4a", 0.2297, 0.4455, 0.4416], ["O", "4a", 0.3296, 0.1407, 0.6469], ["O", "4a", 0.3566, 0.3842, 0.1314], ["O", "4a", 0.4754, 0.1082, 0.3872]], "relaxed_in": "r²SCAN", "starting_structure": "a measured one from the Crystallography Open Database"}, "ground_state": {"method": "r²SCAN", "program": "our DFT code", "energy_above_hull_meV_per_atom": 0, "magnetic_order": "none"}, "notes_on_the_results": {"notes": ["Aligned by the mean electrostatic potential, HSE06's valence-band top lies 0.60 eV below r²SCAN's, and its conduction-band bottom 0.32 eV above r²SCAN's, whose gap is 4.15 eV with the supercell's settings. These values leave out spin–orbit coupling, which narrows the ground state's gap by 0.14 eV. Unless it is said below, a deep level stays put while those edges move, so its depth changes by that edge's shift.", "The formation energies and levels are from single points in our DFT code with r²SCAN, at the same k-point, on the structures that VASP relaxed: the perfect cell's and the defect's at charges of +2, +1, 0, −1 and −2, and also as the trapped hole distorts it. The elements' energies are our DFT code's too, as the chemical potentials are. The structures, the spins, the orbitals that decide which states count and the relaxation that follows a capture are VASP's. So are r²SCAN's own gap and band edges above, and the energy by which the perfect crystal traps a carrier, which therefore compares only roughly with the energies here.", "The level (0/−2) takes more than one electron at once (negative U), and there the charge −1 lies 0.21 eV higher with its hole self-trapped (and its self-interaction taken out).", "At a charge of −2, it has 2 Te at 1.93 to 2.01 Å, and one O atom has moved 1.0 Å away from it. At a charge of 0, it has 1 Te at 1.74 Å. At a charge of +1, with one unpaired electron and 81% of the atoms' spin on one O, it has 1 Te at 1.88 Å.", "At a charge of +2 it or the atoms near it can rearrange, but the best such structure that was found misses being stable by 0.05 eV where it comes nearest: it has 1 O at 1.37 Å.", "From its element at 0 K, whatever else that would form, it costs 1.10 eV less.", "The following capture's numbers are only for information, and aren't settled, since one of its two states is never stable. At a charge of −1 the defect can capture an electron from the conduction-band bottom, which frees 2.51 eV. The atoms then move, by 3.0 amu^½ Å in mass-weighted distance, and give 1.24 eV to phonons, so the emission peaks at 1.27 eV. Of that relaxation, 0.42 eV is the correction for the cell's size, mostly for the ions' polarisation beyond it. The motion and its forces are only those within the cell. By the forces that set off that motion, the phonons' mean energy is 84 meV, and so the Huang–Rhys factor is 15. That makes the band 0.76 eV wide at half its height in the cold, and 0.79 eV at 300 K. The two states' parabolas cross 0.33 eV up, which is the classical barrier to capture without light. Any error in HSE06's gap passes into these energies. This capture is at the level (−1/−2), 2.56 eV above the valence-band top and 2.51 eV below the conduction-band bottom. That isn't among the levels above, since the state at a charge of −1 misses being stable by 0.21 eV where it comes nearest. In that state the hole traps itself. 29% of its orbital is on one Te, with 47% in all on five O nearby. The Te's 6 bonds to O, of 1.93 to 2.28 Å, shorten by between 0.04 and 0.16 Å.", "With the Fermi level at the valence-band top, the formation energy is 5.20 eV at a charge of −1. By these runs that charge is never stable.", "O₂ is taken as no richer than at 1000 K and 1 bar, and all else is at 0 K. With the Fermi level less than 1.19 eV below the conduction-band bottom its energy is below zero, so it would form until it had pushed the Fermi level back.", "By this method, the last hole at a charge of +1 is bound hardly more deeply, if at all, than one that traps itself in the perfect crystal, which gains 0.86 eV with its self-interaction avoided. So it may belong or pass to the host, and that charge may not be stable. Each charge's spin was chosen at a k-point that splits degenerate levels, and in PBEsol unless another came close there, so a higher one may be the true one. Only its likeliest places were calculated, so a lower one may have been missed. Only the nearest neighbours are listed, so longer bonds may be left out. HSE06 often makes so wide a gap too narrow, by a few tenths of an eV or, in the widest, by over 2 eV, so levels may lie further from one edge or both than is given, and one just inside the true gap may be missed. The edges' error also passes into the formation energies of charged states, and of those with a shallow or localised carrier."]}, "run_times": {"this_property": ["Our DFT code, r²SCAN single point, 8 runs: from 16 s (79 atoms, 1 k-point) to 71 s (79 atoms, 1 k-point, spin-polarised, charged cell) on 4 vCPUs, summing to 4.4 min.", "Our DFT code, HSE06 single point with band energies (26 atoms, 20 k-points, bands at 2 k-points): 90 s on 16 vCPUs (AMD EPYC).", "Our DFT code, r²SCAN single point with band energies (26 atoms, 75 k-points, bands at 4 k-points): 15 s on 16 vCPUs (AMD EPYC).", "Our DFT code, r²SCAN single point with band energies (26 atoms, 75 k-points, bands at 13 k-points): 47 s on 4 vCPUs (Intel Xeon).", "Our DFT code, r²SCAN DFPT Γ-point phonons, permittivity and Born charges with their ground state (26 atoms, 30 k-points, further k-points of its own for the field's response): 74 s on 16 vCPUs (AMD EPYC).", "pydefect, finite-size charge corrections, 23 runs: 2 to 5 s each on 4 vCPUs (AMD EPYC), summing to 63 s.", "Its runs, timed or not, include those on the perfect crystal, and any on an element, but not those behind its hull of competing phases."]}}